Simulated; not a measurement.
{"formula": "CaVO3", "space_group": "Pnma", "property": "thermal expansion", "method": {"name": "the quasi-harmonic approximation to first order (Grüneisen's relation), by finite displacements in r²SCAN+U", "program": "The DFT code for the forces and stresses, with our own scripts for the phonons and their sums", "known_error": "In our test of r²SCAN on 31 insulators without moments, mostly simple and all bonded in three dimensions, the mean coefficient near 300 K was typically 9% from the measured one, and nine in ten were within 20%, while the seven whose axes were compared, all uniaxial, were typically 1 × 10⁻⁶/K off along an axis and 4 at worst, which a crystal that expands more may exceed."}, "notes": ["The phonons are frozen waves at 4 special wavevectors, in supercells of up to 40 atoms, with the crystal pulled and pushed by up to 0.8%.", "The modes and the stiffness are kept as at 0 K, so above 300 K a real crystal's coefficient usually rises further than these do.", "The full quasi-harmonic approximation, which lets the crystal soften as it swells and here, as a simplification, takes each frequency as a straight line in the strain, tends to overshoot in insulators.", "The listed modes are at the volume of 0 K, and their Grüneisen parameters are for pressure from all sides. A single mode's is less sure than a group's, above all at a low frequency.", "Left out are defects, melting and other changes of phase, and any anharmonicity beyond the modes' shift with strain.", "The spins are held in their order of 0 K at every temperature, so the change of volume as that order is lost, as in Invar, is left out too, as is their heat capacity.", "Heat's excitation of an ion's low-lying d or f levels isn't calculated, so where such levels are unequally filled the axes can be far off.", "A mean coefficient is over the directions, and at one temperature unless a range is named. The bulk moduli are Reuss's bound. Those at 0 and 300 K are the static lattice's at those temperatures' volumes, so they have only the softening that comes from swelling. The modes are grouped by frequency, and their Grüneisen parameters are weighted by heat capacity. Those, the thermal pressures and any compliances are at the volume of 0 K with zero-point motion, and the mean coefficient is the thermal pressure over three times the modulus there.", "Wavevectors q are in the reciprocal axes of the conventional cell.", "The remaining notes are on the crystal's structure and ground state.", "r²SCAN+U can choose the wrong magnetic order, or give one to a crystal that really has none.", "A U can give moments to a compound with one d electron that really has none, as it does the metal SrVO₃, and VO₂, whose ions really pair."], "caution": "Some of these results are doubtful; see the notes after them.", "structure": {"cell": {"a": 5.302, "b": 7.669, "c": 5.296}, "sites": [["Ca", "4c", 0.036, 0.25, 0.4961], ["V", "4a", 0, 0, 0], ["O", "4c", 0.4851, 0.25, 0.5677], ["O", "8d", 0.2183, 0.5343, 0.7011]], "relaxed_in": "r²SCAN+U (U = 1 eV on V)", "starting_structure": "a calculated one from the Materials Project"}, "values": {"mean_linear_expansion_at_300_K_1e-6_per_K": 8.0, "expansion_by_axis_at_300_K_1e-6_per_K": {"a": 11.2, "b": -1.2, "c": 13.8}, "thermal_pressure_by_axis_at_300_K_MPa_per_K": {"a": 5.1, "b": 2.5, "c": 5.6}, "compliances_at_0_K_per_TPa": {"S11": 4.54, "S22": 4.26, "S33": 4.27, "S12": -1.38, "S13": -1.51, "S23": -0.87}, "mean_linear_expansion_by_temperature_1e-6_per_K": {"100 K": 3.5, "200 K": 6.6, "300 K": 8.0, "400 K": 8.6, "500 K": 9.0, "700 K": 9.3, "1000 K": 9.5, "1300 K": null}, "mean_linear_expansion_from_300_to_1000_K_1e-6_per_K": 9.1, "fully_quasi_harmonic_expansion_at_300_K_1e-6_per_K": 8.3, "mean_gruneisen_parameter_at_300_K": 1.44, "mean_frequency_by_third_of_the_modes_cm-1": {"lowest": 169, "middle": 320, "highest": 545}, "gruneisen_parameter_by_third_of_the_modes": {"lowest": 1.9, "middle": 1.2, "highest": 1.1}, "part_of_mean_expansion_by_third_of_the_modes_1e-6_per_K": {"lowest": 4.1, "middle": 2.3, "highest": 1.5}, "thermal_pressure_at_300_K_MPa_per_K": 4.3, "zero_point_swelling_percent_of_volume": 0.65, "volume_at_300_K_Å3_per_atom": 10.88, "density_at_300_K_g_per_cm3": 4.24, "static_bulk_modulus_GPa": 185, "bulk_modulus_at_0_K_GPa": 181, "bulk_modulus_at_300_K_GPa": 178, "heat_capacity_at_constant_pressure_at_300_K_J_per_K_mol_atoms": 19.8, "specific_heat_at_300_K_J_per_g_K": 0.711, "calculated_wavevectors": [{"at": "q = (0, 1/2, 0)", "percent_of_zone": 25.0, "modes_as_cm-1_and_gruneisen_parameter": [[94, 0.5], [94, 0.5], [102, 1.3], [102, 1.3], [138, 4.5], [138, 4.5], [161, 1.7], [161, 1.7], [162, 3.4], [162, 3.4], [182, 2.67], [182, 2.67], [188, 2.81], [188, 2.81], [199, 3.88], [199, 3.88], [200, 3.68], [200, 3.68], [211, 2.58], [211, 2.58], [231, 2.02], [231, 2.02], [242, 1.98], [242, 1.98], [265, 3.1], [265, 3.1], [286, 1.57], [286, 1.57], [317, 1.57], [317, 1.57], [326, 1.59], [326, 1.59], [334, 1.46], [334, 1.46], [339, 0.57], [339, 0.57], [385, 1.42], [385, 1.42], [393, 1.26], [393, 1.26], [452, 0.96], [452, 0.96], [458, 0.66], [458, 0.66], [473, 0.89], [473, 0.89], [508, 0.95], [508, 0.95], [521, 1.41], [521, 1.41], [535, 2.0], [535, 2.0], [545, 1.44], [545, 1.44], [549, 1.11], [549, 1.11], [724, 1.38], [724, 1.38], [757, 0.9], [757, 0.9]]}, {"at": "q = (1/2, 1/2, 0)", "percent_of_zone": 25.0, "modes_as_cm-1_and_gruneisen_parameter": [[114, 1.7], [114, 1.7], [114, 1.7], [114, 1.7], [143, 1.5], [143, 1.5], [143, 1.5], [143, 1.5], [164, 2.0], [164, 2.0], [164, 2.0], [164, 2.0], [215, 1.23], [215, 1.23], [215, 1.23], [215, 1.23], [247, 1.84], [247, 1.84], [247, 1.84], [247, 1.84], [268, 0.14], [268, 0.14], [268, 0.14], [268, 0.14], [294, 1.57], [294, 1.57], [294, 1.57], [294, 1.57], [307, 1.25], [307, 1.25], [307, 1.25], [307, 1.25], [352, 1.17], [352, 1.17], [352, 1.17], [352, 1.17], [384, 0.3], [384, 0.3], [384, 0.3], [384, 0.3], [411, 1.15], [411, 1.15], [411, 1.15], [411, 1.15], [477, 0.79], [477, 0.79], [477, 0.79], [477, 0.79], [536, 1.01], [536, 1.01], [536, 1.01], [536, 1.01], [558, 1.71], [558, 1.71], [558, 1.71], [558, 1.71], [743, 0.85], [743, 0.85], [743, 0.85], [743, 0.85]]}, {"at": "q = (0, 1/2, 1/2)", "percent_of_zone": 25.0, "modes_as_cm-1_and_gruneisen_parameter": [[97, 0.5], [97, 0.5], [123, 1.7], [123, 1.7], [134, -1.0], [134, -1.0], [156, 2.0], [156, 2.0], [169, 2.2], [169, 2.2], [170, 1.78], [170, 1.78], [202, 2.52], [202, 2.52], [222, 1.92], [222, 1.92], [224, -1.26], [224, -1.26], [235, 1.76], [235, 1.76], [256, 1.45], [256, 1.45], [270, 1.93], [270, 1.93], [281, 1.59], [281, 1.59], [294, 2.05], [294, 2.05], [314, 0.22], [314, 0.22], [336, 1.79], [336, 1.79], [342, -0.15], [342, -0.15], [356, 0.72], [356, 0.72], [367, 0.97], [367, 0.97], [396, 0.86], [396, 0.86], [414, 1.32], [414, 1.32], [421, 1.04], [421, 1.04], [489, 0.9], [489, 0.9], [494, 0.95], [494, 0.95], [515, 0.57], [515, 0.57], [533, 0.94], [533, 0.94], [548, 2.09], [548, 2.09], [562, 1.38], [562, 1.38], [736, 0.89], [736, 0.89], [736, 0.9], [736, 0.9]]}, {"at": "q = (1/2, 1/2, 1/2)", "percent_of_zone": 25.0, "modes_as_cm-1_and_gruneisen_parameter": [[109, 1.2], [109, 1.2], [109, 1.2], [109, 1.2], [138, 1.0], [138, 1.0], [138, 1.0], [138, 1.0], [164, 2.7], [164, 2.7], [164, 2.7], [164, 2.7], [180, 2.52], [180, 2.52], [180, 2.52], [180, 2.52], [236, 1.88], [236, 1.88], [236, 1.88], [236, 1.88], [262, 1.8], [262, 1.8], [262, 1.8], [262, 1.8], [303, 0.84], [303, 0.84], [303, 0.84], [303, 0.84], [320, 1.93], [320, 1.93], [320, 1.93], [320, 1.93], [343, 0.36], [343, 0.36], [343, 0.36], [343, 0.36], [385, 0.36], [385, 0.36], [385, 0.36], [385, 0.36], [421, 1.25], [421, 1.25], [421, 1.25], [421, 1.25], [458, 1.22], [458, 1.22], [458, 1.22], [458, 1.22], [534, 1.11], [534, 1.11], [534, 1.11], [534, 1.11], [560, 0.75], [560, 0.75], [560, 0.75], [560, 0.75], [723, 0.89], [723, 0.89], [723, 0.89], [723, 0.89]]}]}, "measured": ["Measured: density 4.291 g/cm³ (perovskite type, X-ray cell volume)."], "ground_state": {"method": "r²SCAN+U", "program": "dft", "energy_above_hull_meV_per_atom": 0, "magnetic_order": "antiferromagnetic"}, "notes_on_the_results": {"notes": ["As a check, a set that samples the zone more coarsely (one special wavevector, in a supercell of 40 atoms) gives a mean coefficient of 7.3 × 10⁻⁶/K and a mean Grüneisen parameter of 1.32, both at 300 K. Along an axis the two sets' coefficients differ by up to 2.1 × 10⁻⁶/K. Both sets were chosen by the learned potential PET-OMat, which gives 11.5 × 10⁻⁶/K for the mean coefficient at 300 K, on a structure that the potential relaxed and DFT didn't.", "By 1300 K its length along an axis has changed by over 1.7%, beyond which this first-order theory isn't trusted. At face value, and if the crystal stays solid, its mean coefficient is 9.6 × 10⁻⁶/K at 1300 K, which isn't counted as a result.", "In the coarser set of wavevectors, the Grüneisen parameters of the groups of modes differ by up to 0.43, and their mean frequencies by up to 3%.", "Modes with a negative Grüneisen parameter cancel 2% of what the rest adds to the mean coefficient. In the coarser set that share is 6%.", "In DFT the crystal has no imaginary mode at the wavevectors that were calculated for these numbers, near the volume that zero-point motion gives it. It is stable throughout the zone in the learned potential PET-OMat, on a structure that the potential relaxed and DFT didn't.", "A separate calculation of its harmonic spectrum, by frozen waves, found no imaginary mode at its own wavevectors."]}, "run_times": {"this_property": ["The learned potential PET-OMat, relaxation, and quasi-harmonic phonons in supercells (20-atom unit cell): 4.0 min on 4 vCPUs (AMD EPYC).", "r²SCAN+U single point, 276 runs (spin-polarised): from 20 s (20 atoms, 240 k-points) to 6.2 min (40 atoms, 150 k-points) on 16 vCPUs, summing to 14 h.", "Together these used 232 vCPU-hours."]}}